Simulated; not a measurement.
{"formula": "ZrNi3Ga2", "space_group": "P6_3/mmc", "property": "optical response and colour of a metal", "method": {"name": "r²SCAN", "program": "dft", "known_error": "In our tests on 21 metals, its reflectance near 633 nm missed the measured one by 4 percentage points in the median, but by 19 to 28 in copper, TiN and AuAl₂, and in an earlier test by 38 in VN."}, "notes": ["The spectrum is that of independent particles, without local fields or spin–orbit coupling. The free electrons' damping isn't calculated, but taken as 0.1 eV. The transitions between bands are smeared by 0.1 eV, and their lifetimes, which would smooth peaks and dips, are left out.", "A reflectance is a flat surface's at normal incidence, and the colour is that of its mirror reflection in daylight. They and ε are means over polarisations. The film is free-standing and has that mean ε, and the sunlight is AM1.5G. The sphere is far smaller than the wavelength, and a value for a range is a mean over photon energy.", "These are the figures of the magnetic order that is given, and can change much with that order. The plasma energy and colour can be far off if the moments are false.", "The lowest plasmon is taken as the first energy at which ε₁ rises through zero with an ε₂ under 2, or under 5 if that zero is sharp. The strongest peak of energy loss can lie far higher. Over 8 eV ε₁ often grazes zero, so the plasmon can be many eV wide, and another zero could have counted. Its energy hasn't been tested against measurement."], "caution": "The crystal's structure or ground state is in some doubt; see the notes after the results.", "values": {"unscreened_plasma_energy_of_free_electrons_eV": 3.63, "least_unscreened_plasma_energy_over_polarisations_eV": 2.12, "polarisation_of_plasmon_and_onset": "across c", "lowest_plasmon_eV": 15.13, "interband_onset_eV": null, "reflectance_percent": {"450 nm": 47, "550 nm": 48, "633 nm": 51, "650 nm": 51}, "permittivity_at_633_nm": {"ε1": 1.8, "ε2": 18}, "interband_ε2": {"0.5 eV": 77, "0.75 eV": 42, "1 eV": 26, "1.25 eV": 19, "1.5 eV": 18, "2 eV": 18, "3 eV": 14, "5 eV": 8.8}, "colour_CIELAB": {"L*": 75, "a*": 1, "b*": 2, "C*": 3}, "sunlight_absorbed_by_an_opaque_piece_percent": 45, "daylight_through_a_10_nm_film_percent": 27, "width_of_hyperbolic_range_eV": 0.0, "absorption_of_a_small_sphere_in_water_um2_per_um3": {"400 to 700 nm": 15, "700 to 1350 nm": 6.8}, "mean_interband_ε2_from_800_to_2500_nm": 32}, "structure": {"cell": {"a": 4.044, "c": 11.487}, "sites": [["Zr", "2b", 0, 0, 0.25], ["Ni", "2a", 0, 0, 0], ["Ni", "4f", "1/3", "2/3", 0.1334], ["Ga", "4f", "1/3", "2/3", 0.5815]], "relaxed_in": "r²SCAN", "starting_structure": "a calculated one from the Open Quantum Materials Database"}, "ground_state": {"method": "r²SCAN", "program": "dft", "energy_above_hull_meV_per_atom": 1, "magnetic_order": "antiferromagnetic", "kind_of_order_is_decided_in_this_method": false}, "notes_on_the_results": {"notes": ["The free electrons' plasma energy is 3.63 eV (4.2 across c and 2.1 along c). The plasmon is given for light polarised across c, where the crystal conducts best. That polarisation's ε₁ first rises through zero at 1.43 eV, but with an ε₂ of 13 that is too damped to count as a plasmon. The lowest zero that is sharp, or has little loss, is the plasmon at 15.13 eV.", "For light polarised across c, the ε₂ of the transitions between bands is already over 1 at 0.3 eV, the lowest energy that is looked at, so no onset is given. A clear window, in which it stays under 1 just above the plasmon, is looked for only where the plasmon lies under 5 eV.", "At 633 nm, by axis, ε is 3.3 + 17i across c and −1.1 + 22i along c. Depending on the polarisation, it reflects 48% across c and 56% along c, a contrast of 8 points.", "The absorption of a small sphere of it in water has no strong, clear peak between 0.5 and 5 eV, but rises to 51 μm² per μm³ by 5 eV. The sphere's plasmon needs ε₁ near −3.5 and a small ε₂.", "From 2.46 eV to 3.69 eV, ε₁ is negative for one polarisation and positive for another, and that is the widest of several such stretches. But to count as hyperbolic it has to be larger in size than ε₂ in both, and no such range is 0.05 eV wide. Within that stretch it comes nearest at 2.84 eV, where ε is 4.1 + 14i across c and −2.8 + 14i along c.", "The remaining notes are on the crystal's structure and ground state.", "The magnetic order is undecided, since the lowest states are too close to rank with confidence. Only some starts reach its moments, and DFT often gives such a metal moments that the real one lacks, so this one's may not be real."]}, "run_times": {"this_property": ["r²SCAN single point with independent-particle optics (12 atoms, 720 k-points, 185 bands, k·p interpolation between the k-points, spin-polarised): 89 s on 16 vCPUs (AMD EPYC)."]}}